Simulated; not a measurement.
{"formula": "Tl2PbMo2O8", "space_group": "R-3m", "property": "Bader charges", "method": {"name": "r²SCAN, with Bader's analysis of the density", "program": "our DFT code", "known_error": "In our tests on over 100 crystals, our DFT code's and VASP's mean charges of an element differed by 0.01 e in the median, and by about 0.3 e at most, in perchlorates, where our DFT code's match a calculation with all the electrons."}, "notes": ["A Bader charge is not an oxidation state: in a salt it's usually smaller, and in an alloy it also counts how the atoms share the space.", "Our own script averages the atoms' charges, and gives any maximum of the density on a bond between two like atoms of a non-metal or metalloid to those atoms.", "The values leave out spin–orbit coupling.", "The remaining notes are on the crystal's structure and ground state.", "In a wide-gap oxide of Ti, V, Nb, Ta, Mo or W, the gap in r²SCAN is typically 0 to 15% below the measured edge of absorption, by our tests.", "With spin–orbit coupling a gap in r²SCAN is usually too narrow, so it needn't be nearer the real one than the gap without."], "structure": {"cell": {"a": 6.05, "c": 21.601}, "sites": [["Tl", "6c", 0, 0, 0.1922], ["Pb", "3a", 0, 0, 0], ["Mo", "6c", 0, 0, 0.3948], ["O", "6c", 0, 0, 0.314], ["O", "18h", 0.1612, 0.8388, 0.5794]], "relaxed_in": "r²SCAN", "starting_structure": "a calculated one from the Materials Cloud three-dimensional crystals database, as copied in the data set Massive Atomic Diversity"}, "values": {"mean_charges_e": {"Tl": 0.84, "Pb": 1.54, "Mo": 2.66, "O": -1.07}, "mean_basin_volumes_Å3": {"Tl": 26.7, "Pb": 21.9, "Mo": 11.1, "O": 16.3}}, "ground_state": {"method": "r²SCAN", "program": "our DFT code", "energy_above_hull_meV_per_atom": 25, "magnetic_order": "none"}, "run_times": {"this_property": ["Our DFT code, r²SCAN single point with Bader charges (13 atoms, 196 k-points): 16 s on 4 vCPUs (AMD EPYC)."]}}